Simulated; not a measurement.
{"formula": "Y4NiIn", "space_group": "F-43m", "property": "optical response and colour of a metal", "method": {"name": "r²SCAN", "program": "dft", "known_error": "In our tests on 21 metals, its reflectance near 633 nm missed the measured one by 4 percentage points in the median, but by 19 to 28 in copper, TiN and AuAl₂, and in an earlier test by 38 in VN."}, "notes": ["The spectrum is that of independent particles, without local fields or spin–orbit coupling. The free electrons' damping isn't calculated, but taken as 0.1 eV. The transitions between bands are smeared by 0.1 eV, and their lifetimes, which would smooth peaks and dips, are left out.", "A reflectance is a flat surface's at normal incidence, and the colour is that of its mirror reflection in daylight. They and ε are means over polarisations. The film is free-standing and has that mean ε, and the sunlight is AM1.5G. The sphere is far smaller than the wavelength, and a value for a range is a mean over photon energy. The dip is the lowest clear local minimum from 390 to 750 nm, and its place is only rough.", "The lowest plasmon is taken as the first energy at which ε₁ rises through zero with an ε₂ under 2, or under 5 if that zero is sharp. The strongest peak of energy loss can lie far higher. Over 8 eV ε₁ often grazes zero, so the plasmon can be many eV wide, and another zero could have counted. Its energy hasn't been tested against measurement."], "values": {"unscreened_plasma_energy_of_free_electrons_eV": 1.5, "lowest_plasmon_eV": 12.39, "interband_onset_eV": null, "reflectance_percent": {"450 nm": 55, "550 nm": 56, "633 nm": 51, "650 nm": 50}, "permittivity_at_633_nm": {"ε1": 4.1, "ε2": 20}, "dip_in_reflectance": {"wavelength_nm": 660, "reflectance_percent": 50}, "interband_ε2": {"0.5 eV": 63, "0.75 eV": 39, "1 eV": 31, "1.25 eV": 26, "1.5 eV": 23, "2 eV": 21, "3 eV": 11, "5 eV": 6.5}, "colour_CIELAB": {"L*": 79, "a*": -4, "b*": 0, "C*": 4}, "sunlight_absorbed_by_an_opaque_piece_percent": 45, "daylight_through_a_10_nm_film_percent": 21, "absorption_of_a_small_sphere_in_water_um2_per_um3": {"400 to 700 nm": 17, "700 to 1350 nm": 5.7}, "mean_interband_ε2_from_800_to_2500_nm": 34}, "structure": {"cell": {"a": 13.604}, "sites": [["Y", "16e", 0.0984, 0.0984, 0.0984], ["Y", "24f", 0.3114, 0, 0], ["Y", "24g", 0.5613, 0.25, 0.25], ["Ni", "16e", 0.8924, 0.8924, 0.8924], ["In", "16e", 0.3327, 0.3327, 0.3327]], "relaxed_in": "r²SCAN", "starting_structure": "a calculated one from the Alexandria database"}, "ground_state": {"method": "r²SCAN", "program": "dft", "energy_above_hull_meV_per_atom": 13, "magnetic_order": "none"}, "notes_on_the_results": {"notes": ["The mean ε₁ first rises through zero at 0.30 eV, but with an ε₂ of 85 that is too damped to count as a plasmon. The lowest zero that is sharp, or has little loss, is the plasmon at 12.39 eV.", "The mean ε₂ of the transitions between bands is already over 1 at 0.3 eV, the lowest energy that is looked at, so no onset is given. A clear window, in which it stays under 1 just above the plasmon, is looked for only where the plasmon lies under 5 eV.", "The absorption of a small sphere of it in water has no strong, clear peak between 0.5 and 5 eV, but rises to 81 μm² per μm³ by 5 eV. The sphere's plasmon needs ε₁ near −3.5 and a small ε₂."]}, "run_times": {"this_property": ["r²SCAN single point with independent-particle optics (24 atoms, 5×5×5 k-mesh, 423 bands, k·p interpolation between the k-points): 9.2 min on 4 vCPUs (Intel Xeon)."]}}